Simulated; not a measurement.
{"formula": "YRu2RhGa4", "space_group": "R-3m", "property": "Mössbauer parameters", "of": {"nucleus": "99Ru"}, "method": {"name": "r²SCAN", "program": "dft", "known_error": "In our tests its isomer shifts missed 11 measured ones by 0.06 mm/s on average, of a range of 1.9."}, "notes": ["The parameters are for atoms at rest. Velocities are for the γ ray of 89.4 keV. The coupling is eQVzz, for the excited level's tabulated quadrupole moment Q of +231 mb (Stone, IAEA, INDC(NDS)-0833, 2021).", "The isomer shift is against Ru metal, from the density at the nucleus by a straight line that is fitted to the measured shifts of 11 sites. Four of those are complex ions, which we calculated in salts of our own choice. We haven't compared this nucleus's calculated couplings with measured ones."], "caution": "Some of these results are doubtful; see the notes after them.", "structure": {"cell": {"a": 4.208, "c": 25.311}, "sites": [["Y", "3a", 0, 0, 0], ["Ru", "6c", 0, 0, 0.2385], ["Rh", "3b", 0, 0, 0.5], ["Ga", "6c", 0, 0, 0.1315], ["Ga", "6c", 0, 0, 0.401]], "relaxed_in": "r²SCAN", "starting_structure": "a calculated one from the Alexandria database"}, "values": {"sites": {"Ru": {"isomer_shift_mm_per_s": -0.49, "quadrupole_coupling_mm_per_s": 0.03}}}, "ground_state": {"method": "r²SCAN", "program": "dft", "energy_above_hull_meV_per_atom": 75, "magnetic_order": "none"}, "notes_on_the_results": {"notes": ["At Ru, a coarser mesh of k-points changes the quadrupole coupling by 0.01 mm/s.", "So its gradient, in 10²¹ V/m², isn't given as a value: Vzz = +0.33 along c (towards a neighbouring Ga) and η = 0.", "By Löwdin's projections, Ru's d orbitals hold 7.55 electrons, and dxy + dx²−y² − (dxz + dyz)/2 − dz² is +0.05, with z along the axis of Vzz. These counts move charge from anions to cations, so they compare only between sites with like neighbours, and to about 0.03 electron. A positive imbalance makes Vzz more positive, but uneven p orbitals, which aren't counted, often outweigh it."]}, "run_times": {"this_property": ["r²SCAN single point with electric field gradients (8 atoms, 3,200 k-points): 18 s on 16 vCPUs (AMD EPYC).", "r²SCAN single point with electric field gradients (8 atoms, 1,350 k-points): 22 s on 4 vCPUs (AMD EPYC).", "r²SCAN single point (8 atoms, 722 k-points): 21 s on 4 vCPUs (AMD EPYC).", "Together these used 7.7 vCPU-minutes."]}}